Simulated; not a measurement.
{"formula": "Sc6FeRu5", "space_group": "Immm", "property": "plasma frequency and Fermi velocity", "method": {"name": "r²SCAN", "program": "The DFT code and BoltzTraP2 26.3.1", "known_error": "In our tests on 28 metals, its plasma frequencies missed the measured ones by 13% in the median and were mostly too high, most of all in the magnets Fe and FeSn, at 1.7 and 2.6 times the measured."}, "notes": ["BoltzTraP2 interpolated the bands from 4410 irreducible k-points. The sums over the Fermi surface are at 300 K, without spin–orbit coupling. The plasma frequency is Drude's, unscreened. All electrons are taken to have one mean free path λ, which isn't calculated. Correlations that make electrons heavier are left out.", "These are the figures of the magnetic order that is given, and can change much with that order.", "The remaining notes are on the crystal's structure and ground state.", "r²SCAN puts the magnetic metals Cr, Fe and Co too low in energy beside many of their compounds, so one that has been made can seem unstable, most of all where that element is among its competing phases.", "r²SCAN can give a metal moments that are too large, or that the real one lacks, and can choose the wrong order."], "structure": {"cell": {"a": 4.488, "b": 6.458, "c": 13.613}, "sites": [["Sc", "4g", 0, 0.26, 0], ["Sc", "8l", 0, 0.245, 0.33], ["Fe", "2b", 0, 0.5, 0.5], ["Ru", "2c", 0.5, 0.5, 0], ["Ru", "4i", 0, 0, 0.1611], ["Ru", "4j", 0.5, 0, 0.3322]], "relaxed_in": "r²SCAN", "starting_structure": "a calculated one from the Alexandria database"}, "values": {"plasma_frequency_eV": 4.31, "rms_fermi_velocity_1e5_m_per_s": 4.48, "resistivity_times_mean_free_path_1e-16_ohm_m2": 13.0, "lowest_plasma_frequency_eV": 3.2, "highest_plasma_frequency_eV": 5.56, "resistivity_times_mean_free_path_along_best_axis_1e-16_ohm_m2": 8.57, "resistivity_times_mean_free_path_along_worst_axis_1e-16_ohm_m2": 20.7}, "ground_state": {"method": "r²SCAN", "program": "dft", "energy_above_hull_meV_per_atom": 33, "magnetic_order": "antiferromagnetic"}, "notes_on_the_results": {"notes": ["The plasma frequency is 5.56 eV along b, 3.81 along a and 3.20 along c, with a root mean square of 4.31. On their own k-mesh, these sums have 0.58 states per eV and atom at the Fermi level.", "The resistivity times λ is 8.57 × 10⁻¹⁶ Ω m² along b, 15.0 along a and 20.7 along c, with a harmonic mean of 13.0."]}, "run_times": {"this_property": ["r²SCAN single point with band energies, 37 runs (24 atoms, 240 k-points, spin-polarised): from 61 s (bands at 48 k-points) to 8.0 min (bands at 249 k-points) on 16 vCPUs, summing to 75 min.", "BoltzTraP2, band interpolation and Boltzmann transport, 5 runs (24 atoms, 28 bands): from 4 s (48 irreducible k-points) to 26 s (1,690 irreducible k-points) on 4 vCPUs (AMD EPYC), summing to 54 s.", "BoltzTraP2, band interpolation and Boltzmann transport (24 atoms, 28 bands, 4,410 irreducible k-points): 92 s on 32 vCPUs (AMD EPYC).", "Together these used 21 vCPU-hours."]}}